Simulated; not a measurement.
{"formula": "MnCuAuZn", "space_group": "F-43m", "property": "orbital make-up of the electronic states", "method": {"name": "r²SCAN, with Löwdin's projections of the states", "program": "our DFT code", "known_error": "In our tests on 61 crystals, our DFT code and VASP agreed within 0.05 eV on a centre and 1 point on a share nine times in ten, but another choice of orbitals often changes a share by 10 to 60% of itself, and typically moves a centre by 0.1 eV, or by 0.3 for an early metal's d and 0.7 for a metal's p."}, "notes": ["Our DFT code projects the states on free atoms' orbitals, made orthogonal by Löwdin's method, and our own script averages over energy, so counts and shares are approximate.", "A shell's centre is the mean energy of the middle 80% of its filled states, over all its element's atoms, and its marks are the means around their 10% and 90% points. Its count includes its share of the bonds, so a formally empty shell has one too.", "In our tests against measurement (in arXiv:1505.05245 and arXiv:2007.11150), r²SCAN put the d states of Zn and Cd 1.6 to 3.2 eV too high.", "Energies are from the Fermi level, and states are counted down to −12 eV, or −17 for Zn 3d. A shell may have gaps between its marks, so its centre is a mean and needn't be a level. Weight in a distant band can pull a mark far out, and the centre too.", "Densities of states are of both spins, and are converged to about 5%, except beside narrow peaks and in dips. Those at the Fermi level are averaged over about 0.1 eV, so beside a steep edge they take in its tail.", "These states are calculated without spin–orbit coupling, which would split Au 5d.", "The remaining notes are on the crystal's structure and ground state.", "r²SCAN can give a metal moments that are too large, or that the real one lacks, and can choose the wrong order."], "caution": "Some of these results are doubtful; see the notes after them.", "structure": {"cell": {"a": 6.115}, "sites": [["Mn", "4a", 0, 0, 0], ["Cu", "4c", 0.25, 0.25, 0.25], ["Au", "4b", 0.5, 0.5, 0.5], ["Zn", "4d", 0.75, 0.75, 0.75]], "relaxed_in": "r²SCAN", "starting_structure": "a calculated one from the Open Quantum Materials Database"}, "values": {"filled_shells": {"Mn 3d": {"electrons_per_atom": 5.6, "centre_eV": -3.28, "lower_mark_eV": -5.1, "upper_mark_eV": -1.4}, "Cu 3d": {"electrons_per_atom": 9.8, "centre_eV": -2.92, "lower_mark_eV": -4.6, "upper_mark_eV": -2.2}, "Au 5d": {"electrons_per_atom": 9.7, "centre_eV": -5.3, "lower_mark_eV": -6.9, "upper_mark_eV": -3.1}, "Zn 3d": {"electrons_per_atom": 10.0, "centre_eV": -7.78, "lower_mark_eV": -8.0, "upper_mark_eV": -6.8}}, "states_at_the_fermi_level_per_eV_per_atom": 0.35, "mean_states_per_eV_per_atom_in_ranges_from_the_fermi_level": {"−1.5 to 0 eV": 0.38, "−0.3 to 0 eV": 0.39, "0 to 0.3 eV": 0.3, "0 to 1.5 eV": 0.39}, "shares_at_the_fermi_level_percent": {"Mn 3d": 36, "Cu 3d": 6, "Au 5d": 4, "Zn 3d": 1, "the rest": 52}, "states_at_the_fermi_level_per_eV_per_atom_of_its_element": {"Mn 3d": 0.52, "Cu 3d": 0.091, "Au 5d": 0.062, "Zn 3d": 0.008}}, "ground_state": {"method": "r²SCAN", "program": "our DFT code", "energy_above_hull_meV_per_atom": 74, "magnetic_order": "ferromagnetic"}, "notes_on_the_results": {"notes": ["Within 1.5 eV of the Fermi level the density of states, per eV and atom and averaged over about 0.1 eV, is highest (0.87) at the upper end of that range. Within 1.5 eV of the Fermi level it is lowest (0.29) at +0.25 eV.", "The rest of the states lies in shells that aren't named, such as most elements' outer s, or in no orbital, as between the atoms. At the Fermi level it is so large that the named shells are a poor description. Most metals' empty p shells aren't projected on, so their neighbours' counts and shares take in part of that weight."]}, "run_times": {"this_property": ["Our DFT code, r²SCAN single point with density of states (4 atoms, 10×10×10 k-mesh, 19×19×19 k-mesh for the density of states, spin-polarised): 84 s on 4 vCPUs (Intel Xeon)."]}}